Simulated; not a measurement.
{"formula": "Rb3SmP2S8", "space_group": "P2_1", "property": "surface energy and band edges", "of": {"face": "(1 0 -2)", "termination": "Rb, with 2 S at 0.33 Å, S (out of PS2) at 0.60 Å, Rb at 0.83 Å, PS (out of PS2) at 1.49 Å and P at 2.20 Å beneath it as cut"}, "method": {"name": "r²SCAN+rVV10 on a slab, with HSE06 for the band edges that are marked so", "program": "our DFT code", "known_error": "In our tests on ten faces, ionisation energies were on average 0.4 eV off in HSE06 and 0.8 in r²SCAN, and up to 1.1 and 1.7 too low (MgO), and seven faces' affinities 0.3 and 0.4 eV off on average, and up to 0.9 and 1.2; the surface energy is untested."}, "notes": ["The band edges are the crystal's own, and leave out the face's states in the gap.", "The cut isn't flat, but goes round some atoms.", "The cut breaks 21.1 Rb–S (3.31 to 4.02 Å) bonds per nm², for the two new faces together.", "The band edges leave out the 4f levels of Sm, which may really lie in the gap and set the ionisation energy or the affinity.", "The slab is bare and stoichiometric. A learned potential (PET-OMat) chose its cut and starting positions, from which r²SCAN+rVV10 relaxed it, with its middle held. A reconstruction may have been missed.", "The remaining notes are on the crystal's structure and ground state.", "Sm is calculated as trivalent, with its 4f electrons held in the core, so their moment and levels are left out. Its PAW file is pslibrary's, regenerated with an added f projector that was set by agreement with VASP.", "Sm's empty 4f level may really lie below the conduction band, and narrow the gap.", "The gap in r²SCAN+rVV10 is usually too narrow, unless a real 4f level lies inside it."], "values": {"surface_energy_J_per_m2": 0.25, "ionisation_energy_eV": 4.66, "electron_affinity_eV": 2.25, "ionisation_energy_hse06_eV": 5.09, "electron_affinity_hse06_eV": 1.95, "gap_at_face_eV": 2.25, "filled_surface_states_above_valence_top_eV": 0.16, "tensile_surface_stress_averaged_over_directions_N_per_m": 0.1, "outer_atoms_move_out_from_slab_middle_A": {"Rb": -0.26}}, "structure": {"cell": {"a": 9.624, "b": 6.758, "c": 11.373, "beta": 89.37}, "sites": [["Rb", "2a", 0.0995, -0.001, 0.347], ["Rb", "2a", 0.1348, 0.4961, 0.0878], ["Rb", "2a", 0.3421, 0.5, 0.5657], ["Sm", "2a", 0.3888, 0.9792, 0.8493], ["P", "2a", 0.1302, 0.0018, 0.6857], ["P", "2a", 0.4067, 0.0192, 0.1607], ["S", "2a", 0.0564, 0.5072, 0.3917], ["S", "2a", 0.1497, 0.7523, 0.7891], ["S", "2a", 0.1585, 0.242, 0.7938], ["S", "2a", 0.2302, 0.9987, 0.0633], ["S", "2a", 0.3039, 0.9975, 0.5805], ["S", "2a", 0.3981, 0.2592, 0.2695], ["S", "2a", 0.433, 0.5748, 0.9557], ["S", "2a", 0.4307, 0.7703, 0.2591]], "relaxed_in": "r²SCAN+rVV10", "starting_structure": "a calculated one from the Materials Project", "slab": {"atoms": 140, "thickness_A": 24.4, "surface_cell": {"a": 6.76, "b": 22.47, "gamma": 90.0}}}, "ground_state": {"method": "r²SCAN+rVV10", "program": "our DFT code", "energy_above_hull_meV_per_atom": 0, "magnetic_order_without_4f_moments": "none"}, "notes_on_the_results": {"notes": ["Another cut of this face gives 0.33 J/m²."]}, "run_times": {"this_property": ["The learned potential PET-OMat, first guess at the structure, which DFT may not use (28 atoms): 10 s on 4 vCPUs (Intel Xeon).", "The learned potential PET-OMat, screening and relaxations of candidate slabs, 3 runs (at most 128 atoms): from 58 s (1 face) to 10 min (16 faces) on 16 vCPUs, summing to 14 min.", "Our DFT code, r²SCAN+rVV10 relaxation in a fixed cell, 8 runs (cell with vacuum): from 35 s (28 atoms, 6 k-points, 6 steps) to 3.8 min (140 atoms, 3 k-points, 7 steps) on 16 vCPUs (Intel Xeon), summing to 15 min.", "Our DFT code, r²SCAN+rVV10 single point, 13 runs: from 10 s (28 atoms, 3×3×3 k-mesh) to 2.0 min (140 atoms, 3 k-points, cell with vacuum) on 16 vCPUs, summing to 12 min.", "Our DFT code, r²SCAN+rVV10 single point, 2 runs (28 atoms): 48 s (15 k-points) and 55 s (4 k-points, cell with vacuum) on 4 vCPUs (Intel Xeon).", "Our DFT code, r²SCAN+rVV10 single point with band energies, 5 runs: from 21 s (28 atoms, 18 k-points, bands at 1 k-point) to 11 min (140 atoms, 3 k-points, bands at 10 k-points, cell with vacuum) on 16 vCPUs (Intel Xeon), summing to 23 min.", "Our DFT code, r²SCAN+rVV10 single point with band energies (28 atoms, 12 k-points, bands at 1 k-point): 50 s on 4 vCPUs (Intel Xeon).", "Our DFT code, HSE06 single point with band energies (28 atoms, 18 k-points, bands at 1 k-point): 5.4 min on 32 vCPUs (Intel Xeon).", "Our DFT code, HSE06 single point, 2 runs (cell with vacuum): 3.6 min (28 atoms, 4 k-points) and 40 min (56 atoms, 2 k-points) on 16 vCPUs (Intel Xeon).", "Our DFT code, HSE06 single point, 2 runs (84 atoms, 2 k-points, cell with vacuum): 31 to 94 min each on 32 vCPUs.", "Together these used 98 vCPU-hours.", "These runs were for 4 cuts of its faces together."]}}